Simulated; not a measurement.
{"formula": "K2OsBr2Cl4", "space_group": "C2/m", "property": "magnetic ground state among collinear orders", "method": {"name": "r²SCAN+rVV10", "program": "dft", "known_error": "On insulators without a U in our tests, it told rightly whether a magnet has a net moment or is an antiferromagnet in 124 of 135, missed measured ordered moments by 0.4 μB on average, and gave an order to 9 of 22 that really have none. Its competing phases and elements may have used any of our builds. Put on one zero, their energies agreed within 0.13 meV per atom in nine of ten, but about one magnetic run in fifty ended in another state."}, "notes": ["The moments are spins alone, and a site's is that within a sphere whose radius is about 0.4 of its atom's shortest bond. That holds only a third to three quarters of a 4d or 5d ion's spin.", "A label such as Cl2 counts that element's sites, in the structure's order.", "The values with spin–orbit coupling rest on a further run, with no atom moved and the spins started along c. All the others leave it out.", "Without a U, the gap in r²SCAN+rVV10 of a compound with moments on an open d shell can be several times too narrow.", "The magnetic orders were compared without spin–orbit coupling, which is strong on Os, and can change which is lowest."], "caution": "Some of these results are doubtful; see the notes after them.", "values": {"magnetic_order": "antiferromagnetic", "kind_of_order_is_decided_in_this_method": true, "net_moment_μB_per_formula_unit": 0.0, "site_moments_μB": {"Os": [1.19, -1.19], "Cl2": [0.07, -0.07], "Cl1": [0.04, -0.04]}, "with_spin_orbit": {"sizes_of_spin_moments_μB": {"Os": 1.09}}, "without_it_on_the_same_k_points": {"sizes_of_spin_moments_μB": {"Os": 1.19}}, "list_of_orders_from_another_structure_or_filling": [{"order": "the ground state's order (spins opposed in 3/4 of the Os–Os pairs at 6.90 Å and half at 7.00 Å)", "energy_meV_per_magnetic_atom": -45}, {"order": "spins opposed in half of the Os–Os pairs at 6.90 Å and half at 7.00 Å", "energy_meV_per_magnetic_atom": -44}, {"order": "spins opposed in all of the Os–Os pairs at 6.90 Å and half at 7.00 Å", "energy_meV_per_magnetic_atom": -2.7}, {"order": "spins opposed in half of the Os–Os pairs at 6.90 Å and 1/4 at 7.00 Å", "energy_meV_per_magnetic_atom": -2.6}, {"order": "parallel spins", "energy_meV_per_magnetic_atom": 0}]}, "structure": {"cell": {"a": 9.516, "b": 10.376, "c": 6.798, "beta": 134.23}, "sites": [["K", "4g", 0, 0.2512, 0], ["Os", "2c", 0, 0, 0.5], ["Br", "4h", 0, 0.2415, 0.5], ["Cl", "4i", 0.1931, 0, 0.9738], ["Cl", "4i", 0.2829, 0, 0.586]], "relaxed_in": "r²SCAN+rVV10", "starting_structure": "a calculated one from the Alexandria database"}, "ground_state": {"method": "r²SCAN+rVV10", "program": "dft", "energy_above_hull_meV_per_atom": 2}, "notes_on_the_results": {"notes": ["By their coarse meshes of k-points, the list's energies can be several meV off.", "The crystal's relaxation began in space group I4/mmm with 9 atoms in the primitive cell, and didn't keep that symmetry.", "Spins are opposed in all of the Os–Os pairs at 6.78 Å and in 2/3 at 6.82 Å. With its spins parallel, the net moment is 2.00 μB per formula unit, which counts the spin outside the spheres too.", "This is the lowest state found from nine collinear starts. The list's distances and energies, per Os, are from rougher runs with fewer k-points, on the structure to which parallel spins first relaxed. With the two compared states relaxed and with the full k-points, this state lies 5.4 meV per Os below parallel spins. The list leaves out further states, from +83 up. In the list, the states at −2.7, −2.6 and 0 are metals.", "The starting structure's symmetry leaves electrons in a partly filled degenerate level, which this order's lower symmetry splits. Parallel spins weren't found with the same distortion, so the small difference between the two may hold more than a coupling of the spins.", "The list is from before parallel spins gained 81 meV per Os, so its differences hold much of that gain, and aren't couplings of the spins.", "The ground state's band edges weren't searched for again with spin–orbit coupling, so its gap with that may be too wide.", "By the formula's charges, its Os has four 5d electrons, and in an octahedron spin–orbit coupling usually leaves such an ion with no moment (J = 0). So the real crystal may well have no moments on Os, and no order of them. In our tests K₂OsBr₆ and Ba₂YIrO₆ kept their moments even with the coupling, though both are really non-magnetic (Warzanowski et al., doi:10.1103/PhysRevB.108.125120, 2023; and Hammerath et al., arXiv:1707.06027, 2017)."]}}